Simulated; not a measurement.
{"formula": "Hf2NiGe2", "space_group": "C2/m", "property": "plasma frequency and Fermi velocity", "method": {"name": "r²SCAN", "program": "The DFT code and BoltzTraP2 26.3.1", "known_error": "In our tests on 28 metals, its plasma frequencies missed the measured ones by 13% in the median and were mostly too high, most of all in the magnets Fe and FeSn, at 1.7 and 2.6 times the measured."}, "notes": ["BoltzTraP2 interpolated the bands from 404 irreducible k-points. The sums over the Fermi surface are at 300 K, without spin–orbit coupling. The plasma frequency is Drude's, unscreened. All electrons are taken to have one mean free path λ, which isn't calculated. Correlations that make electrons heavier are left out."], "structure": {"cell": {"a": 9.787, "b": 3.917, "c": 9.6, "beta": 117.41}, "sites": [["Hf", "4i", 0.0035, 0, 0.1744], ["Hf", "4i", 0.1865, 0, 0.606], ["Ni", "4i", 0.2844, 0, 0.1585], ["Ge", "4i", 0.349, 0, 0.9387], ["Ge", "4i", 0.471, 0, 0.6186]], "relaxed_in": "r²SCAN", "starting_structure": "a calculated one from the Alexandria database"}, "values": {"plasma_frequency_eV": 2.75, "rms_fermi_velocity_1e5_m_per_s": 2.91, "resistivity_times_mean_free_path_1e-16_ohm_m2": 23.8, "lowest_plasma_frequency_eV": 2.63, "highest_plasma_frequency_eV": 2.96, "resistivity_times_mean_free_path_along_best_axis_1e-16_ohm_m2": 21.5, "resistivity_times_mean_free_path_along_worst_axis_1e-16_ohm_m2": 27.5}, "ground_state": {"method": "r²SCAN", "program": "dft", "energy_above_hull_meV_per_atom": 24, "magnetic_order": "none"}, "notes_on_the_results": {"notes": ["The plasma frequency is 2.96 eV at 3° from [10−1], 2.65 along b and 2.63 at 5° from [101], with a root mean square of 2.75. On their own k-mesh, these sums have 0.56 states per eV and atom at the Fermi level.", "The resistivity times λ is 21.5 × 10⁻¹⁶ Ω m² at 11° from c, 23.3 along b and 27.5 at 11° from the normal to the bc plane, with a harmonic mean of 23.8."]}, "run_times": {"this_property": ["r²SCAN single point with band energies, 3 runs (10 atoms, 288 k-points): from 13 s (bands at 134 k-points) to 24 s (bands at 320 k-points) on 16 vCPUs (AMD EPYC), summing to 61 s.", "BoltzTraP2, band interpolation and Boltzmann transport, 2 runs (10 atoms, 6 bands): 3 s (134 irreducible k-points) and 3 s (404 irreducible k-points) on 4 vCPUs (AMD EPYC).", "Together these used 17 vCPU-minutes."]}}